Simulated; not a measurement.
{"formula": "C12H10Dy2O16", "space_group": "P-1", "property": "effective masses", "method": {"name": "r²SCAN+rVV10 without spin–orbit coupling or phonons, as the bare bands' conductivity masses, averaged over each edge's carriers at 300 K", "program": "Our DFT code and BoltzTraP2 26.3.1"}, "notes": ["A carrier's mass is the harmonic mean over directions.", "The distance to the next band is the least at one k-point, among the states within 0.1 eV of the edge.", "Real 4f levels, which are left out, can lie within the gap, and then take the place of a band edge.", "Values are capped at 50 mₑ. A heavier mass is only rough, and the interpolation's noise can make it far too light.", "Coordinates of k are in the reciprocal axes of the conventional cell.", "The remaining notes are on the crystal's structure and ground state.", "Dy is calculated as trivalent, with its 4f electrons held in the core, so their moment and levels are left out. Its PAW file is pslibrary's, regenerated with an added f projector that was set by agreement with VASP.", "The gap in r²SCAN+rVV10 is usually too narrow, but the 4f levels that are left out, above all Pr's and Tb's, can really lie inside a wide gap, and make the real one narrower still."], "caution": "Some of these results are doubtful; see the notes after them.", "structure": {"cell": {"a": 6.016, "b": 8.541, "c": 8.862, "alpha": 110.51, "beta": 111.39, "gamma": 90.85}, "sites": [["Dy", "2i", 0.1937, 0.1473, 0.314], ["H", "2i", 0.0155, 0.1622, 0.6003], ["H", "2i", 0.1723, 0.7747, 0.5361], ["H", "2i", 0.2856, 0.8645, 0.9704], ["H", "2i", 0.2493, 0.5187, 0.171], ["H", "2i", 0.3121, 0.7765, 0.7881], ["C", "2i", 0.1808, 0.2061, 0.9361], ["C", "2i", 0.3519, 0.3555, 0.97], ["C", "2i", 0.3624, 0.5109, 0.0979], ["C", "2i", 0.3874, 0.5356, 0.51], ["C", "2i", 0.4919, 0.3439, 0.8714], ["C", "2i", 0.493, 0.8212, 0.2594], ["O", "2i", 0.0226, 0.8227, 0.5106], ["O", "2i", 0.041, 0.1212, 0.7787], ["O", "2i", 0.1802, 0.173, 0.0627], ["O", "2i", 0.1996, 0.8183, 0.8425], ["O", "2i", 0.1909, 0.4385, 0.4275], ["O", "2i", 0.4159, 0.9357, 0.2031], ["O", "2i", 0.4566, 0.1685, 0.5872], ["O", "2i", 0.4245, 0.6904, 0.609]], "relaxed_in": "r²SCAN+rVV10", "starting_structure": "a measured one from the Crystallography Open Database"}, "values": {"electron_mass_mₑ": 6.5, "electron_masses_by_direction_mₑ": {"at 13° from [10−1]": 3.2, "at 15° from [101]": 9.1, "at 11° from the normal to the ac plane": 22}, "electron_density_of_states_mass_mₑ": 6.2, "effective_density_of_conduction_states_at_300_K_per_cm3": 3.9e+20, "conduction_bottom_at": "zone-boundary point k = (0, 0.5, 0)", "distance_to_the_next_conduction_band_eV": 0.15, "hole_mass_mₑ": 4.7, "hole_masses_by_direction_mₑ": {"at 11° from a": 2.2, "at 5° from [111]": 6.2, "at 12° from [1−11]": "over 50"}, "hole_density_of_states_mass_mₑ": 6.9, "effective_density_of_valence_states_at_300_K_per_cm3": 4.5e+20, "valence_top_at": "zone-boundary point k = (0.5, −0.5, 0)", "distance_to_the_next_valence_band_eV": 0.0}, "ground_state": {"method": "r²SCAN+rVV10", "program": "our DFT code", "energy_above_hull_meV_per_atom": 85, "magnetic_order_without_4f_moments": "none"}, "notes_on_the_results": {"notes": ["Holes, whose edge lies at the zone-boundary point k = (0.5, −0.5, 0): 2.16 mₑ at 11° from a, 6.24 at 5° from [111] and 60 at 12° from [1−11], with a harmonic mean of 4.69. Their density-of-states mass, with all bands and valleys, is 6.89 mₑ. At the edge's own wavevector, the next band lies 0.10 eV lower. Among the states within 0.1 eV of the edge, that vertical distance falls to zero.", "HSE06 puts the valence top at zone-boundary point k = (0.5, 0, −0.5), so the holes' masses may differ from these."], "on_the_method": {"known_error": "We have no test on bands as narrow as its electrons' and holes', whose masses depend strongly on the functional, and whose real carriers often hop as small polarons."}}, "run_times": {"this_property": ["Our DFT code, r²SCAN+rVV10 single point with band energies, 5 runs (40 atoms, 36 k-points): from 17 s (bands at 82 k-points) to 32 s (bands at 320 k-points) on 16 vCPUs (AMD EPYC), summing to 2.1 min.", "BoltzTraP2, band interpolation and Boltzmann transport (40 atoms, 6 bands, 514 irreducible k-points): 9 s on 4 vCPUs (AMD EPYC).", "Together these used 35 vCPU-minutes."]}}